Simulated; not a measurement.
{"formula": "Tl4BiF7", "space_group": "C2/m", "property": "electric field gradients and quadrupole couplings", "method": {"name": "r²SCAN+rVV10", "program": "dft", "known_error": "In our tests on 74 crystals, 83 quadrupole couplings of various elements lay typically 10% from the measured ones, and within 25% four times in five, though small ones can be far off."}, "notes": ["The gradients are for atoms at rest. Vzz is the tensor's principal value of largest size. A coupling is the size of eQVzz/h, for the isotope's tabulated quadrupole moment Q (Stone, IAEA, INDC(NDS)-0833, 2021, and for Bi arXiv:2503.19488). A site's number counts its element's sites in the structure's order. The gradients are calculated with harder PAW data than usual, which can change the gradients at elements other than Bi by about a tenth.", "Spin–orbit coupling is left out, which can move the gradients at and beside Tl and Bi. In our tests it moved some heavy elements' by next to nothing, and Bi's in Bi₂Se₃ by over half.", "The remaining notes are on the crystal's structure and ground state.", "Without spin–orbit coupling, the gap in r²SCAN+rVV10 of a compound of Pb, Bi or Po can be far wider than the real one, as it is in PbTe and Bi₂Te₃.", "With spin–orbit coupling a gap in r²SCAN+rVV10 is usually too narrow, so it needn't be nearer the real one than the gap without."], "values": {"sites": {"Tl1": {"Vzz_1e21_V_per_m2": 19.4, "asymmetry": 0.61}, "Tl2": {"Vzz_1e21_V_per_m2": -14.6, "asymmetry": 0.56}, "Bi": {"Vzz_1e21_V_per_m2": 19.0, "asymmetry": 0.44, "Vzz_axis": "along b (towards a neighbouring F)", "isotope": "209Bi", "quadrupole_coupling_size_MHz": 194, "highest_NQR_line_MHz": 31.8}, "F1": {"Vzz_1e21_V_per_m2": 7.69, "asymmetry": 0.04}, "F2": {"Vzz_1e21_V_per_m2": 4.18, "asymmetry": 0.72}, "F3": {"Vzz_1e21_V_per_m2": 4.5, "asymmetry": 0.43}, "F4": {"Vzz_1e21_V_per_m2": 0.97, "asymmetry": 0.66}}}, "structure": {"cell": {"a": 18.526, "b": 4.509, "c": 6.265, "beta": 110.86}, "sites": [["Tl", "4i", 0.2848, 0, 0.782], ["Tl", "4i", 0.4067, 0, 0.4382], ["Bi", "2a", 0, 0, 0], ["F", "2b", 0, 0.5, 0], ["F", "4i", 0.0787, 0, 0.7969], ["F", "4i", 0.1093, 0, 0.3148], ["F", "4i", 0.276, 0, 0.165]], "relaxed_in": "r²SCAN+rVV10", "starting_structure": "a calculated one from the Alexandria database"}, "ground_state": {"method": "r²SCAN+rVV10", "program": "dft", "energy_above_hull_meV_per_atom": 84, "magnetic_order": "none"}, "notes_on_the_results": {"notes": ["By Löwdin's projections, Bi's p orbital along the axis of Vzz holds 0.40 electrons, and the two across it 0.44 each on average. These counts move charge from anions to cations, so they compare only between sites with like neighbours, and to about 0.03 electron. In our tests an imbalance of under 0.2 electron followed the gradient poorly."]}, "run_times": {"this_property": ["r²SCAN+rVV10 single point with electric field gradients (12 atoms, 196 k-points, 800 eV cutoff): 23 s on 16 vCPUs (Intel Xeon).", "r²SCAN+rVV10 single point (12 atoms, 196 k-points): 10 s on 16 vCPUs (Intel Xeon).", "Together these used 8.8 vCPU-minutes."]}}